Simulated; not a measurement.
{"formula": "Na2NpVO6", "space_group": "C2/m", "property": "relaxed structure and formation energy", "method": {"name": "r²SCAN+U (U = 1 eV on Np and 1 eV on V)", "program": "dft", "known_error": "On 18 oxides and halides of Np and Pu in our tests, each left out of the fit of its elements' energies, it missed measured formation enthalpies by 0.04 eV per atom on average, but, partly against estimated enthalpies, it put some halides 0.05 to 0.27 too low."}, "notes": ["A learned potential took the relaxation's first steps, and DFT finished it. No distortion of lower symmetry was looked for, except any that an order of spins or orbitals brings, so the crystal may be unstable against one.", "The values with spin–orbit coupling rest on a further run, with no atom moved and the spins started along c. All the others leave it out.", "The hull is built from a list of measured and predicted phases of these elements, in the same method. Most of those were relaxed by a learned potential and then loosely by DFT, which in a few left the potential's cell as it was.", "The energies of the metals with a U, and of O₂, F₂ and Cl₂, each have a shift that is fitted to measured formation enthalpies.", "A label such as O1 counts that element's sites, in the structure's order.", "The formation energy is relative to bcc Na, Np's fitted energy, V's fitted energy and O₂'s fitted energy.", "Our list of phases has no other structure of this formula, so none was compared.", "The moments on neptunium are the spins alone, without the orbital moment, which opposes the spin and is usually as large or larger. The real moments on neptunium, and their order, may be quite different, or they may vanish.", "Neptunium has no stable isotope, so this crystal is radioactive.", "Its gap is called direct or indirect in the zone of the magnetic cell, which is twice as large as the crystal's primitive cell and folds its bands.", "The formation energy isn't corrected for spin–orbit coupling.", "In our tests on oxides, the gap in r²SCAN with a U missed measured ones by 0.5 eV on average, and was about as often too wide as too narrow.", "With spin–orbit coupling a gap in r²SCAN+U is usually too narrow, so it needn't be nearer the real one than the gap without.", "r²SCAN+U can choose the wrong magnetic order, or give one to a crystal that really has none."], "caution": "Some of these results are doubtful; see the notes after them.", "values": {"formation_energy_eV_per_atom": -2.543, "energy_above_hull_meV_per_atom": 123, "band_gap_eV": 1.27, "gap_is_direct": false, "least_direct_gap_eV": 1.35, "density_g_per_cm3": 5.93, "volume_Å3_per_atom": 12.05, "magnetic_order": "antiferromagnetic", "kind_of_order_is_decided_in_this_method": true, "net_moment_μB_per_formula_unit": 0.0, "band_gap_with_spin_orbit_eV": 1.14, "dimensions_of_bonding": 3, "is_polar": false, "nearest_neighbours_Å": {"V–O": 1.82, "Np–O": 2.0, "Na–O": 2.36}, "neighbours": {"Na": "12 O (5 at 2.36 to 2.48 and 7 at 2.87 to 3.18 Å) [distorted NaO₁₂ cuboctahedron]", "Np": "6 O (4 at 2.00 and 2 at 2.19 Å) [NpO₆ octahedron]", "V": "6 O (2 at 1.82 and 4 at 2.00 Å) [VO₆ octahedron]", "O1": "1 V at 1.82 Å, 1 Np at 2.19 Å and 3 Na (1 at 2.36 and 2 at 2.87 Å)", "O2": "1 V at 2.00 Å, 1 Np at 2.00 Å and 4 Na (2 at 2.48, 1 at 3.04 and 1 at 3.11 Å)"}, "shortest_distances_of_other_pairs_Å": {"Na–Np": 3.3, "Na–V": 3.33, "Na–Na": 3.83, "Np–V": 3.89}, "lowest_mixture_of_other_formulas": [{"formula": "Na4V2O7", "space_group": "C2/c", "share_of_atoms": 0.325, "formation_energy_eV_per_atom": -2.334, "structure_is_from": "the Materials Project"}, {"formula": "Na2Np2O7", "space_group": "C2/m", "share_of_atoms": 0.275, "formation_energy_eV_per_atom": -2.768, "structure_is_by_analogy": true}, {"formula": "NaVO3", "space_group": "C2/c", "share_of_atoms": 0.25, "formation_energy_eV_per_atom": -2.386, "structure_is_from": "the Materials Project"}, {"formula": "NpO2", "space_group": "Fm-3m", "share_of_atoms": 0.15, "formation_energy_eV_per_atom": -3.662, "structure_is_from": "the Materials Project"}], "energy_above_that_mixture_meV_per_atom": 123}, "structure": {"cell": {"a": 9.464, "b": 5.608, "c": 5.525, "beta": 124.75}, "sites": [["Na", "4i", 0.2527, 0, 0.7662], ["Np", "2a", 0, 0, 0], ["V", "2d", 0, 0.5, 0.5], ["O", "4i", 0.2731, 0, 0.3604], ["O", "8j", 0.0471, 0.2509, 0.7966]], "relaxed_in": "r²SCAN+U (U = 1 eV on Np and 1 eV on V)", "before_relaxation": {"source": "a calculated one from the Alexandria database", "space_group": "C2/m", "cell": {"a": 9.599, "b": 5.682, "c": 5.6, "beta": 124.92}, "sites": [["Na", "4i", 0.2521, 0, 0.7641], ["Np", "2a", 0, 0, 0], ["V", "2d", 0, 0.5, 0.5], ["O", "4i", 0.2698, 0, 0.3522], ["O", "8j", 0.0438, 0.2505, 0.7934]]}}, "notes_on_the_results": {"notes": ["Through its 12 O, Na shares faces with 6 Na, 4 Np and 4 V, and corners with 12 Na. Through its 6 O, Np shares faces with 8 Na, and corners with 6 V. Through its 6 O, V shares faces with 8 Na, and corners with 6 Np.", "Occupations of the f and d shells' natural orbitals, out of 1 for each spin, with U = 1 eV on Np and 1 eV on V: Np, majority 1.00, 0.39, 0.38, 0.26, 0.17, 0.16, 0.13 and minority 0.29, 0.28, 0.19, 0.16, 0.15, 0.12, 0.00; V, majority 0.96, 0.37, 0.27, 0.24, 0.23 and minority 0.32, 0.26, 0.19 × 2, 0.11. These 5f orbitals are found without spin–orbit coupling, which would mix them, so the real states are combinations of them.", "The electrons with a U may settle in several states, and this is the lowest that a search found in this cell."]}, "run_times": {"relaxation_and_ground_state": ["The learned potential PET-OMat, first guess at the structure, which DFT may not use (10 atoms): 8 s on 4 vCPUs (AMD EPYC).", "r²SCAN+U single point, 11 runs: from 25 s (10 atoms, 144 k-points, light settings) to 56 s (10 atoms, 7×7×7 k-mesh) on 4 vCPUs (Intel Xeon), summing to 7.3 min.", "r²SCAN+U single point, 12 runs (spin-polarised): from 7 s (20 atoms, 72 k-points, light settings) to 71 s (20 atoms, 96 k-points, light settings) on 16 vCPUs, summing to 4.7 min.", "r²SCAN+U search for the lowest filling of the orbitals, 2 runs (spin-polarised, light settings): 29 s (20 atoms, 12 k-points) and 1.8 min (10 atoms, 3×3×3 k-mesh) on 4 vCPUs (Intel Xeon).", "r²SCAN+U relaxation, 2 runs (10 atoms, 144 k-points): 24 s (11 steps) and 75 s (spin-polarised, 9 steps) on 16 vCPUs.", "r²SCAN+U single point with band energies, 3 runs (20 atoms, spin-polarised): from 10 s (24 k-points, bands at 13 k-points) to 2.1 min (192 k-points, bands at 101 k-points) on 16 vCPUs, summing to 3.0 min.", "r²SCAN+U+SOC single point with band energies, 2 runs (20 atoms, 24 k-points): 1.7 min (bands at 13 k-points) and 32 min (with a search for the band edges over many further k-points) on 16 vCPUs (Intel Xeon).", "Together these used 12 vCPU-hours."]}}